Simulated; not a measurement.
{"formula": "CaYAgTeSe2", "space_group": "Cmcm", "property": "spin–orbit splittings at the band edges", "method": {"name": "r²SCAN with spin–orbit coupling", "program": "dft", "known_error": "In our tests on 11 semiconductors with no atom heavier than tellurium, r²SCAN's split-off energies were typically 5% under the measured ones (in Carrier and Wei, arXiv:cond-mat/0403409), while its gaps are usually too narrow, and its spin splittings have had only one test against measurement (Sakano et al., arXiv:1205.3005)."}, "notes": ["The bands, and so the gap, were made self-consistent with spin–orbit coupling, with no atom moved.", "The crystal has an inversion, which with time reversal keeps every level twofold, so no band's spins are split.", "Coordinates of k are in the reciprocal axes of the conventional cell.", "The remaining notes are on the crystal's structure and ground state.", "r²SCAN+rVV10 puts Cu's and Ag's filled d levels too high, so such a compound's gap is typically 0.6 to 1.1 eV too narrow, and can close."], "values": {"r²SCAN_gap_without_the_coupling_eV": 1.23, "r²SCAN_gap_with_the_coupling_eV": 1.15, "valence_top_at": "zone-boundary point k = (0, 1, 0)", "conduction_bottom_at": "near k = (0, 0.83, 0)", "valence_spin_splitting_meV": 0, "valence_spin_splitting_coefficient_α_eV_Å": 0, "conduction_spin_splitting_meV": 0, "conduction_spin_splitting_coefficient_α_eV_Å": 0}, "structure": {"cell": {"a": 4.095, "b": 13.902, "c": 11.134}, "sites": [["Ag", "4c", 0, 0.4795, 0.25], ["Ca", "4c", 0, 0.7851, 0.25], ["Y", "4a", 0, 0, 0], ["Te", "4c", 0, 0.1114, 0.25], ["Se", "8f", 0, 0.3634, 0.0665]], "relaxed_in": "r²SCAN+rVV10", "starting_structure": "a calculated one from the Open Quantum Materials Database"}, "ground_state": {"method": "r²SCAN+rVV10", "program": "dft", "energy_above_hull_meV_per_atom": 98, "magnetic_order": "none"}, "notes_on_the_results": {"notes": ["Without the coupling, neither edge is a threefold level that lies clear of the other bands, so no split-off energy is given."]}, "run_times": {"this_property": ["r²SCAN single point, 2 runs (12 atoms): 12 s (40 k-points) and 21 s (144 k-points) on 4 vCPUs (AMD EPYC).", "r²SCAN single point with band energies, 2 runs (12 atoms, 40 k-points): 12 s (bands at 4 k-points) and 27 s (bands at 52 k-points) on 4 vCPUs (AMD EPYC).", "r²SCAN+SOC single point with band energies (12 atoms, 40 k-points, with a search for the band edges over many further k-points): 13 s on 16 vCPUs (AMD EPYC).", "Together these used 8.3 vCPU-minutes."]}}